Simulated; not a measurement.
{"formula": "V12WSn3", "space_group": "Pmmm", "property": "plasma frequency and Fermi velocity", "method": {"name": "r²SCAN", "program": "The DFT code and BoltzTraP2 26.3.1", "known_error": "In our tests on 28 metals, its plasma frequencies missed the measured ones by 13% in the median and were mostly too high, most of all in the magnets Fe and FeSn, at 1.7 and 2.6 times the measured."}, "notes": ["BoltzTraP2 interpolated the bands from 4914 irreducible k-points. The sums over the Fermi surface are at 300 K, without spin–orbit coupling. The plasma frequency is Drude's, unscreened. All electrons are taken to have one mean free path λ, which isn't calculated. Correlations that make electrons heavier are left out.", "These are the figures of the magnetic order that is given, and can change much with that order."], "caution": "The crystal's structure or ground state is in some doubt; see the notes after the results.", "structure": {"cell": {"a": 4.915, "b": 4.926, "c": 9.818}, "sites": [["V", "2i", 0.26, 0, 0], ["V", "2j", 0.2505, 0, 0.5], ["V", "2r", 0, 0.5, 0.1178], ["V", "2r", 0, 0.5, 0.3726], ["V", "4v", 0.5, 0.2594, 0.241], ["W", "1f", 0.5, 0.5, 0], ["Sn", "1h", 0.5, 0.5, 0.5], ["Sn", "2q", 0, 0, 0.2488]], "relaxed_in": "r²SCAN", "starting_structure": "a calculated one from the Alexandria database"}, "values": {"plasma_frequency_eV": 1.87, "rms_fermi_velocity_1e5_m_per_s": 1.36, "resistivity_times_mean_free_path_1e-16_ohm_m2": 20.8, "lowest_plasma_frequency_eV": 1.75, "highest_plasma_frequency_eV": 1.98, "resistivity_times_mean_free_path_along_best_axis_1e-16_ohm_m2": 18.9, "resistivity_times_mean_free_path_along_worst_axis_1e-16_ohm_m2": 22.7}, "ground_state": {"method": "r²SCAN", "program": "dft", "energy_above_hull_meV_per_atom": 32, "magnetic_order": "antiferromagnetic"}, "notes_on_the_results": {"notes": ["The plasma frequency is 1.98 eV along a, 1.86 along b and 1.75 along c, with a root mean square of 1.87. On their own k-mesh, these sums have 1.07 states per eV and atom at the Fermi level.", "The resistivity times λ is 18.9 × 10⁻¹⁶ Ω m² along a, 21.2 along b and 22.7 along c, with a harmonic mean of 20.8.", "The remaining notes are on the crystal's structure and ground state.", "DFT often gives a metal weak moments that the real one lacks, so this one's may not be real.", "In its magnetic order, a distortion strains the crystal by up to 0.3% and shifts atoms by up to 0.02 Å, which is averaged out in the structure that is given."]}, "run_times": {"this_property": ["r²SCAN single point with band energies, 22 runs (16 atoms, 392 k-points, spin-polarised): from 1.8 min (bands at 88 k-points) to 3.9 min (bands at 320 k-points) on 16 vCPUs (AMD EPYC), summing to 64 min.", "BoltzTraP2, band interpolation and Boltzmann transport, 4 runs (16 atoms, 24 bands): from 6 s (88 irreducible k-points) to 19 s (1,720 irreducible k-points) on 4 vCPUs (AMD EPYC), summing to 40 s.", "BoltzTraP2, band interpolation and Boltzmann transport (16 atoms, 24 bands, 4,914 irreducible k-points): 65 s on 32 vCPUs (Intel Xeon).", "Together these used 18 vCPU-hours."]}}